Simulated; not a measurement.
{"formula": "Mn2TiS6", "space_group": "C2/m", "property": "magnetic ground state among collinear orders", "method": {"name": "r²SCAN+rVV10", "program": "dft", "known_error": "On insulators without a U in our tests, it told rightly whether a magnet has a net moment or is an antiferromagnet in 124 of 135, missed measured ordered moments by 0.4 μB on average, and gave an order to 9 of 22 that really have none. Its competing phases and elements may have used any of our builds. Put on one zero, their energies agreed within 0.13 meV per atom in nine of ten, but about one magnetic run in fifty ended in another state."}, "notes": ["The moments are spins alone, and a site's is that within a sphere whose radius is about 0.4 of its atom's shortest bond.", "A label such as S1 counts that element's sites, in the structure's order."], "caution": "Some of these results are doubtful; see the notes after them.", "structure": {"cell": {"a": 14.979, "b": 3.37, "c": 7.064, "beta": 106.98}, "sites": [["Mn", "4i", 0.3343, 0, 0.6692], ["Ti", "2a", 0, 0, 0], ["S", "4i", 0.1688, 0, 0.1022], ["S", "4i", 0.1716, 0, 0.5635], ["S", "4i", 0.4976, 0, 0.7541]], "relaxed_in": "r²SCAN+rVV10", "starting_structure": "a calculated one from the Alexandria database"}, "values": {"magnetic_order": "antiferromagnetic", "kind_of_order_is_decided_in_this_method": true, "net_moment_μB_per_formula_unit": 0.0, "site_moments_μB": {"Mn": [2.94, -2.94], "S1": [0.04, -0.04], "S2": [0.13, -0.13]}, "list_of_orders": [{"order": "the ground state's order (spins opposed in none of the Mn–Mn pairs at 3.37 Å, all at 5.77 Å and all at 6.10 Å)", "energy_meV_per_magnetic_atom": -13.2}, {"order": "spins opposed in none of the Mn–Mn pairs at 3.37 Å, all at 5.77 Å and none at 6.10 Å", "energy_meV_per_magnetic_atom": -13.2}, {"order": "spins opposed in none of the Mn–Mn pairs at 3.37 Å, none at 5.77 Å and all at 6.10 Å", "energy_meV_per_magnetic_atom": -0.4}, {"order": "parallel spins", "energy_meV_per_magnetic_atom": 0}]}, "ground_state": {"method": "r²SCAN+rVV10", "program": "dft", "energy_above_hull_meV_per_atom": 14}, "notes_on_the_results": {"notes": ["By their coarse meshes of k-points, the list's energies can be several meV off.", "Spins are parallel out to 3.37 Å, and opposed in all of the Mn–Mn pairs at 5.74 Å and in none at 5.84 Å. The spins form (100) layers 2.4 to 4.7 Å apart, two up and two down.", "This is the lowest state found from 18 collinear starts. The list's distances and energies, per Mn, are from rougher runs with fewer k-points, on the structure relaxed from parallel spins. With the two compared states relaxed and with the full k-points, this state lies 13.5 meV per Mn below parallel spins. The list leaves out further states, from +19.5 up.", "Calculated moments can open a gap as narrow as this crystal's in one that is really a metal, as r²SCAN's do in TaSe₂, though a real gap may also be wider."]}}